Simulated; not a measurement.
{"formula": "C7H11KO9S", "space_group": "P-1", "property": "band gap", "method": {"name": "HSE06, without phonons or spin–orbit coupling, but for the values that name the coupling", "program": "dft"}, "notes": ["Coordinates of k are in the reciprocal axes of the conventional cell."], "caution": "The crystal's structure or ground state is in some doubt; see the notes after the results.", "structure": {"cell": {"a": 7.051, "b": 7.157, "c": 11.716, "alpha": 85.54, "beta": 81.96, "gamma": 72.29}, "sites": [["K", "2i", 0.2234, 0.0622, 0.0978], ["H", "2i", 0.1514, 0.8019, 0.6536], ["H", "2i", 0.2154, 0.2413, 0.616], ["H", "2i", 0.1837, 0.7357, 0.9451], ["H", "2i", 0.2203, 0.6167, 0.8346], ["H", "2i", 0.3982, 0.5731, 0.2294], ["H", "2i", 0.3651, 0.1074, 0.7789], ["H", "2i", 0.4204, 0.0985, 0.3465], ["H", "2i", 0.3669, 0.8889, 0.8049], ["H", "2i", 0.3797, 0.3188, 0.9163], ["H", "2i", 0.5083, 0.6296, 0.4122], ["H", "2i", 0.4406, 0.3552, 0.0306], ["C", "2i", 0.0035, 0.7608, 0.4923], ["C", "2i", 0.0571, 0.2693, 0.6113], ["C", "2i", 0.0838, 0.6652, 0.2946], ["C", "2i", 0.1433, 0.1713, 0.4068], ["C", "2i", 0.2098, 0.7258, 0.5005], ["C", "2i", 0.2886, 0.6278, 0.3029], ["C", "2i", 0.3507, 0.6589, 0.4044], ["O", "2i", 0.0105, 0.8064, 0.0871], ["O", "2i", 0.0901, 0.1399, 0.3154], ["O", "2i", 0.143, 0.453, 0.1152], ["O", "2i", 0.2025, 0.3743, 0.8072], ["O", "2i", 0.2322, 0.7363, 0.8632], ["O", "2i", 0.2744, 0.7535, 0.5975], ["O", "2i", 0.3307, 0.1462, 0.4202], ["O", "2i", 0.4522, 0.9729, 0.7754], ["O", "2i", 0.488, 0.2735, 0.9644], ["S", "2i", 0.0064, 0.6336, 0.1627]], "relaxed_in": "r²SCAN+rVV10", "starting_structure": "a measured one from the Crystallography Open Database"}, "values": {"band_gap_eV": 4.25, "gap_type": "indirect", "valence_top_at": "zone-boundary point k = (0, 0.5, 0)", "conduction_bottom_at": "zone-boundary point k = (0.5, 0, 0)", "least_direct_gap_eV": 4.29, "least_direct_gap_at": "zone-boundary point k = (0.5, 0.5, 0)", "band_gap_with_spin_orbit_eV": 4.25}, "ground_state": {"method": "r²SCAN+rVV10", "program": "dft", "energy_above_hull_meV_per_atom": 108, "band_gap_eV": 3.43, "magnetic_order": "none"}, "notes_on_the_results": {"notes": ["Spin–orbit coupling doesn't change the gap in r²SCAN on this structure, and so is taken not to change HSE06's.", "The remaining notes are on the crystal's structure and ground state.", "Its volume ends 8% smaller than in the measured structure from which it began."], "on_the_method": {"known_error": "In our tests on crystals other than halides to which it gave 4 to 6 eV, HSE06 missed 14 measured band gaps by 0.4 eV on average, nearly always too narrow, and 28 edges of absorption by as much, either way."}}, "run_times": {"this_property": ["HSE06 single point with band energies (58 atoms, 12 k-points, bands at 6 k-points): 57 s on 16 vCPUs (AMD EPYC).", "r²SCAN single point, 2 runs (58 atoms): 11 s (18 k-points) and 28 s (90 k-points) on 16 vCPUs (AMD EPYC).", "r²SCAN single point with band energies, 2 runs (58 atoms, 18 k-points): 24 s (bands at 76 k-points) and 32 s (bands at 105 k-points) on 16 vCPUs (AMD EPYC).", "r²SCAN+SOC single point with band energies (58 atoms, 18 k-points, with a search for the band edges over many further k-points): 43 s on 16 vCPUs (AMD EPYC).", "Together these used 52 vCPU-minutes.", "Of these, the runs added for a study of the band edges with spin–orbit coupling (methods run: r²SCAN, r²SCAN+SOC) used 37 vCPU-minutes.", "A calculation may also rest on runs that weren't added for it."]}}